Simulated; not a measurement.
{"material": "amorphous SiO₂/largely crystalline HfO₂ with an oxide layer of 50% Ce and 50% Yb, at 3.6×10¹⁴ cations/cm²", "family": "thinner and thicker dipole layers between amorphous silica and largely crystalline hafnia", "design": {"dopant": "Ce", "codopant": "Yb", "share": 50, "cations": 4}, "added_cations_1e14_per_cm2": {"Ce": 1.81, "Yb": 1.81}, "method": "Learned potentials made this structure. NEP89 quenched the two films, and PET-MAD relaxed them, and then, with every mass set to 25 u, melted the middle of the stack at 5000 K, held it at 3200 K for 4.5 ps, cooled it to 1400 K in 9 ps and then to 100 K, and relaxed it. r²SCAN in VASP at 420 eV (PAW, Γ point, dipole correction) then relaxed it for up to 12 steps, towards 0.12 eV/Å. Atoms tagged 0 stayed where the potentials put them, and those tagged 2 moved as one body. A threshold shift is the vacuum step of a blank, which is the same stack with a layer of HfO₂, less this stack's. The learned potential is poor for open 4f shells, so it melted Lu in place of Yb, and only the DFT relaxation tells the two apart. There Yb is trivalent, with its 4f electrons held in the core, so their levels are left out of the gap. Our DFT code has no PAW file of Eu, Gd or Yb with 4f in the core, so VASP calculated these cells. The undoped ones are our DFT code's. The blank's layer has as many cations as this one. What HSE06 adds to the blank is taken from a blank with eight. No cell was tested for whether bonds still join the silica to the hafnia.", "check_against_measurements": "At this dose the method failed its check. With La, Al and Y, mean shifts from the blank were 0.165 V off, where predicting no shift gives 0.166, though the three came out in the measured order. From the stack with no layer, which wasn't the check's zero, they were 0.05 V off. The measured values were interpolated or scaled from other doses, and the other elements and quantities are unchecked at this one. No measured shift was compared for Ce. No measured shift was compared for Yb.", "limits": "There is no silicon channel, gate metal or fixed charge, and the layer was put at the interface by hand. The potentials have no explicit long-range electrostatics. PET-MAD's energies favour large dipoles more than r²SCAN's do, so it probably exaggerates differences between layers. The slab's free faces can set its gap. The melt's height is fixed by an assumed volume for each oxide, which the added thickness mostly repeats.", "note": "This is one small glass. Its step scatters from glass to glass by 0.6 to 1.2 V, depending on the layer, so only the mean of many is a prediction. A state's shares are of its weight inside VASP's PAW spheres, and another division would give other shares.", "zero_of_the_shifts": "The blank only adds HfO₂ to HfO₂, which should shift nothing, yet its vacuum step lies 0.21 ± 0.05 V from that of the stack with no layer, for an unknown cause. So the zero of these shifts is unsure by about that much, and those from the blank were mostly more negative than the measured ones.", "threshold_shift_of_all_cells_V": {"mean": -0.228, "standard_error": 0.074, "cells": 122, "mean_from_the_stack_with_no_layer": -0.015}, "r2SCAN": {"vacuum_step_hafnia_less_silica_eV": -1.343, "slab_gap_eV": 1.909, "highest_filled_state_shares": {"Si": 0.0, "O": 0.92, "Hf": 0.06, "Yb": 0.01, "Ce": 0.01}, "lowest_empty_state_shares": {"Si": 0.0, "O": 0.01, "Hf": 0.01, "Yb": 0.0, "Ce": 0.98}, "threshold_shift_V": -0.401, "largest_force_left_eV_per_angstrom": 0.056, "dopants": {"Ce": {"effective_coordination_number": 5.85, "oxygen_bond_angstrom": 2.29, "share_of_its_oxygens_on_Si": 0.08, "share_of_its_oxygens_on_Hf": 1.0}, "Yb": {"effective_coordination_number": 5.69, "oxygen_bond_angstrom": 2.238, "share_of_its_oxygens_on_Si": 0.9, "share_of_its_oxygens_on_Hf": 0.5}}, "Si_O_Si_bridges": 39, "oxygens_on_one_Si": 18, "O_O_bonds": 0}, "structure_from_the_learned_potentials": {"cell_angstrom": [10.5, 10.5, 28.0], "elements": "Si O O O O O O Si O Si O O Si O Si Si O O O O O O O Si O Si Si Si O Si O O Si O Si O O O Si Si O O O O O O Si Si O O O O O O Si Si O O O O O Si Si O O O O Si O Si O Si O Hf Hf O Hf Hf Hf O O Hf Hf O O Hf Hf O Hf O O O O O O O Hf O Hf Hf O O O Hf O O O O O O Hf O O Hf O O O Hf O O O Hf O O O Hf O Hf O O O O O O O Hf Hf O Hf Hf O O O O Yb Ce O Yb O O O O Ce O O", "tags": "00010101010100010110011010101001110000010110100111100011001011001011111012222121222122121121212221111221221122111111122222211221112121211221211111111111111", "positions_angstrom": [[4.192, 7.309, 6.255], [10.113, 2.678, 6.931], [5.676, 0.878, 5.133], [3.819, 3.287, 10.184], [7.445, 2.252, 6.638], [4.272, 4.724, 12.208], [2.158, 2.069, 6.409], [2.442, 10.441, 19.175], [2.629, 6.923, 6.027], [10.019, 0.059, 12.347], [1.363, 6.406, 8.355], [2.308, 5.368, 10.561], [7.486, 5.762, 8.589], [6.693, 7.176, 8.476], [5.198, 10.013, 5.952], [8.404, 0.3, 9.768], [8.448, 8.192, 6.388], [7.546, 5.195, 10.11], [1.573, 7.874, 10.586], [10.499, 6.681, 5.988], [5.989, 3.708, 5.265], [2.856, 1.408, 13.185], [10.323, 5.984, 10.468], [3.377, 1.341, 7.205], [6.665, 3.61, 12.163], [1.363, 6.176, 6.728], [1.513, 8.16, 12.191], [5.959, 2.256, 6.015], [3.985, 9.845, 19.135], [1.162, 3.162, 7.091], [6.44, 9.789, 6.973], [8.934, 5.092, 12.418], [9.705, 6.456, 11.888], [9.642, 0.234, 10.777], [8.837, 1.728, 7.236], [5.156, 6.067, 5.895], [8.263, 9.516, 8.791], [6.666, 4.734, 7.635], [5.213, 7.354, 9.093], [7.4, 4.98, 11.737], [4.788, 8.552, 5.349], [1.65, 3.651, 13.065], [4.734, 5.988, 9.857], [4.737, 2.256, 7.115], [6.991, 0.292, 10.563], [1.644, 3.34, 8.647], [6.424, 5.077, 6.041], [5.69, 9.918, 10.983], [5.856, 9.197, 12.445], [8.769, 9.976, 13.131], [8.723, 7.26, 14.454], [8.926, 6.031, 7.906], [8.643, 1.626, 8.843], [3.774, 10.405, 6.621], [1.539, 2.132, 12.566], [5.831, 10.286, 15.359], [4.245, 7.67, 7.852], [7.83, 5.786, 5.54], [5.241, 8.714, 9.988], [1.404, 4.589, 6.404], [0.47, 7.02, 12.857], [1.269, 6.418, 9.934], [8.938, 6.659, 6.395], [8.978, 0.225, 6.623], [0.858, 9.622, 12.452], [2.813, 1.052, 8.702], [0.078, 1.49, 12.936], [2.495, 2.383, 9.644], [1.656, 1.986, 10.937], [3.825, 4.912, 10.681], [7.086, 9.336, 15.091], [8.029, 9.513, 7.181], [0.862, 4.177, 19.2], [9.532, 1.518, 22.44], [4.285, 9.351, 21.339], [0.786, 7.912, 22.864], [6.034, 1.516, 22.441], [1.218, 2.824, 17.57], [9.532, 6.767, 22.439], [5.614, 1.032, 14.271], [2.534, 8.235, 21.047], [7.782, 9.354, 21.343], [2.534, 6.764, 22.436], [6.03, 0.625, 16.77], [0.78, 5.472, 22.806], [0.784, 4.101, 21.338], [9.53, 5.154, 18.523], [7.778, 5.474, 22.813], [9.726, 8.343, 18.636], [2.197, 1.214, 18.267], [7.785, 2.666, 22.866], [0.537, 6.7, 18.636], [6.034, 2.987, 21.051], [8.38, 6.903, 18.616], [7.785, 7.916, 22.867], [4.283, 7.913, 22.865], [7.782, 4.104, 21.341], [1.838, 7.976, 15.504], [3.752, 7.592, 15.906], [5.974, 4.633, 18.626], [7.853, 4.234, 19.241], [2.534, 2.984, 21.046], [4.282, 2.663, 22.865], [0.048, 7.129, 15.348], [7.779, 0.225, 22.815], [9.522, 0.265, 20.856], [6.602, 6.228, 12.46], [9.657, 8.438, 16.722], [0.786, 2.663, 22.864], [2.529, 0.26, 20.854], [2.439, 5.652, 18.701], [5.86, 3.12, 17.431], [3.334, 7.069, 17.75], [5.4, 5.406, 13.93], [5.739, 8.538, 17.406], [4.528, 3.457, 14.483], [4.358, 9.54, 15.265], [0.784, 9.351, 21.338], [9.532, 8.239, 21.052], [6.029, 0.264, 20.855], [0.78, 0.222, 22.808], [4.284, 4.102, 21.338], [2.53, 5.51, 20.854], [6.917, 4.543, 14.984], [0.733, 5.278, 14.991], [6.034, 6.764, 22.44], [6.028, 5.513, 20.853], [6.034, 10.047, 18.49], [1.09, 9.496, 19.19], [7.863, 9.504, 19.119], [4.284, 0.222, 22.811], [8.147, 2.246, 15.295], [6.035, 8.238, 21.052], [2.434, 4.35, 17.088], [9.521, 5.514, 20.854], [6.208, 2.699, 15.584], [2.404, 4.145, 14.871], [9.533, 2.989, 21.052], [2.534, 1.515, 22.438], [7.577, 8.372, 13.225], [4.283, 5.471, 22.81], [9.263, 5.726, 16.517], [5.953, 5.945, 17.262], [9.804, 3.378, 17.366], [3.819, 10.015, 13.215], [7.355, 7.259, 16.44], [2.967, 8.178, 12.815], [4.832, 2.502, 12.417], [4.569, 0.531, 11.357], [5.695, 7.179, 14.82], [3.552, 5.851, 14.867], [8.708, 7.682, 11.683], [9.413, 3.788, 15.15], [1.152, 2.656, 15.604], [4.093, 4.461, 19.274]]}, "structure_after_r2SCAN": {"cell_angstrom": [10.5, 10.5, 28.0], "elements": "Si O O O O O O Si O Si O O Si O Si Si O O O O O O O Si O Si Si Si O Si O O Si O Si O O O Si Si O O O O O O Si Si O O O O O O Si Si O O O O O Si Si O O O O Si O Si O Si O Hf Hf O Hf Hf Hf O O Hf Hf O O Hf Hf O Hf O O O O O O O Hf O Hf Hf O O O Hf O O O O O O Hf O O Hf O O O Hf O O O Hf O O O Hf O Hf O O O O O O O Hf Hf O Hf Hf O O O O Yb Ce O Yb O O O O Ce O O", "tags": "00010101010100010110011010101001110000010110100111100011001011001011111012222121222122121121212221111221221122111111122222211221112121211221211111111111111", "positions_angstrom": [[4.192, 7.309, 6.255], [10.113, 2.678, 6.931], [5.676, 0.878, 5.133], [3.802, 3.288, 10.181], [7.445, 2.252, 6.638], [4.248, 4.711, 12.201], [2.158, 2.069, 6.409], [2.264, 10.499, 19.075], [2.629, 6.923, 6.027], [10.022, 0.026, 12.347], [1.363, 6.406, 8.355], [2.294, 5.38, 10.568], [7.486, 5.762, 8.589], [6.693, 7.176, 8.476], [5.198, 10.013, 5.952], [8.399, 0.299, 9.768], [8.448, 8.192, 6.388], [7.521, 5.182, 10.107], [1.486, 7.869, 10.568], [10.499, 6.681, 5.988], [5.989, 3.708, 5.265], [2.813, 1.429, 13.156], [10.295, 5.93, 10.462], [3.377, 1.341, 7.205], [6.629, 3.579, 12.152], [1.363, 6.176, 6.728], [1.469, 8.122, 12.177], [5.959, 2.256, 6.015], [3.807, 9.912, 19.034], [1.162, 3.162, 7.091], [6.44, 9.789, 6.973], [8.874, 5.087, 12.415], [9.636, 6.442, 11.847], [9.632, 0.198, 10.782], [8.837, 1.728, 7.236], [5.156, 6.067, 5.895], [8.263, 9.516, 8.791], [6.666, 4.734, 7.635], [5.213, 7.354, 9.093], [7.343, 4.961, 11.729], [4.788, 8.552, 5.349], [1.584, 3.671, 13.036], [4.729, 5.985, 9.853], [4.737, 2.256, 7.115], [6.978, 0.302, 10.558], [1.644, 3.34, 8.647], [6.424, 5.077, 6.041], [5.665, 9.937, 10.956], [5.802, 9.211, 12.418], [8.801, 9.88, 13.129], [8.607, 7.23, 14.409], [8.926, 6.031, 7.906], [8.643, 1.626, 8.843], [3.774, 10.405, 6.621], [1.488, 2.146, 12.548], [5.735, 10.293, 15.246], [4.245, 7.67, 7.852], [7.83, 5.786, 5.54], [5.236, 8.726, 9.965], [1.404, 4.589, 6.404], [0.369, 7.043, 12.837], [1.233, 6.398, 9.928], [8.938, 6.659, 6.395], [8.978, 0.225, 6.623], [0.907, 9.63, 12.443], [2.813, 1.052, 8.702], [0.043, 1.473, 12.927], [2.486, 2.377, 9.643], [1.621, 1.987, 10.921], [3.808, 4.914, 10.675], [6.988, 9.335, 15.002], [8.029, 9.513, 7.181], [0.687, 4.235, 19.115], [9.347, 1.59, 22.332], [4.099, 9.424, 21.231], [0.6, 7.985, 22.755], [5.848, 1.589, 22.332], [1.036, 2.885, 17.497], [9.347, 6.84, 22.331], [5.551, 1.06, 14.18], [2.349, 8.307, 20.938], [7.597, 9.427, 21.234], [2.348, 6.837, 22.328], [5.907, 0.63, 16.665], [0.595, 5.544, 22.698], [0.598, 4.173, 21.229], [9.36, 5.203, 18.454], [7.593, 5.546, 22.704], [9.569, 8.392, 18.552], [2.0, 1.275, 18.179], [7.599, 2.739, 22.758], [0.374, 6.754, 18.554], [5.848, 3.059, 20.943], [8.231, 6.954, 18.527], [7.599, 7.988, 22.759], [4.097, 7.985, 22.757], [7.596, 4.176, 21.232], [1.741, 7.974, 15.427], [3.658, 7.613, 15.837], [5.787, 4.643, 18.544], [7.675, 4.3, 19.145], [2.348, 3.057, 20.937], [4.096, 2.736, 22.757], [-0.066, 7.159, 15.302], [7.593, 0.297, 22.707], [9.336, 0.338, 20.747], [6.537, 6.202, 12.462], [9.533, 8.475, 16.646], [0.6, 2.735, 22.756], [2.343, 0.333, 20.746], [2.266, 5.71, 18.613], [5.669, 3.104, 17.391], [3.194, 7.099, 17.675], [5.305, 5.4, 13.921], [5.56, 8.567, 17.303], [4.426, 3.465, 14.473], [4.266, 9.545, 15.135], [0.598, 9.423, 21.23], [9.347, 8.311, 20.943], [5.843, 0.336, 20.747], [0.595, 0.294, 22.7], [4.098, 4.174, 21.23], [2.344, 5.582, 20.745], [6.816, 4.528, 14.96], [0.6, 5.307, 14.925], [5.848, 6.837, 22.331], [5.842, 5.586, 20.745], [5.859, 10.066, 18.387], [0.911, 9.552, 19.092], [7.677, 9.53, 19.021], [4.098, 0.294, 22.702], [8.016, 2.259, 15.287], [5.849, 8.31, 20.943], [2.25, 4.406, 17.022], [9.336, 5.586, 20.746], [6.074, 2.693, 15.557], [2.278, 4.194, 14.844], [9.348, 3.061, 20.943], [2.348, 1.588, 22.33], [7.51, 8.349, 13.17], [4.098, 5.543, 22.701], [9.147, 5.77, 16.462], [5.81, 5.935, 17.173], [9.636, 3.436, 17.294], [3.685, 9.988, 13.106], [7.233, 7.271, 16.373], [2.934, 8.079, 12.779], [4.792, 2.482, 12.412], [4.522, 0.537, 11.308], [5.599, 7.187, 14.764], [3.468, 5.852, 14.852], [8.614, 7.646, 11.618], [9.26, 3.82, 15.086], [1.004, 2.711, 15.546], [3.91, 4.529, 19.186]]}, "run_times": ["melt and quench of 2 cells with the learned potential PET-MAD, 64 runs (155 atoms): 1,972 to 4,486 s each on 4 vCPUs (AMD EPYC, Intel Xeon).", "r²SCAN relaxation in VASP, 128 runs (155 atoms): 1,279 to 12,850 s each on 16 vCPUs (AMD EPYC, Intel Xeon).", "HSE06 single point in VASP, 4 runs (155 atoms): 1,274 to 2,523 s each on 16 vCPUs (AMD EPYC, Intel Xeon)."]}